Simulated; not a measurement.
{"formula": "Cu7Al3", "space_group": "C2/m", "property": "optical response and colour of a metal", "method": {"name": "r²SCAN", "program": "dft", "known_error": "In our tests on 21 metals, its reflectance near 633 nm missed the measured one by 4 percentage points in the median, but by 19 to 28 in copper, TiN and AuAl₂, and in an earlier test by 38 in VN."}, "notes": ["The spectrum is that of independent particles, without local fields or spin–orbit coupling. The free electrons' damping isn't calculated, but taken as 0.1 eV. The transitions between bands are smeared by 0.1 eV, and their lifetimes, which would smooth peaks and dips, are left out.", "A reflectance is a flat surface's at normal incidence, and the colour is that of its mirror reflection in daylight. They and ε are means over polarisations. The film is free-standing and has that mean ε, and the sunlight is AM1.5G. The sphere is far smaller than the wavelength, and a value for a range is a mean over photon energy. The dip is the lowest clear local minimum from 390 to 750 nm, and its place is only rough.", "r²SCAN puts the filled d bands of Cu too high, so any transitions from them begin too low, in a true metal by some tenths of an eV.", "The lowest plasmon is taken as the first energy at which ε₁ rises through zero with an ε₂ under 2, or under 5 if that zero is sharp. The strongest peak of energy loss can lie far higher. Over 8 eV ε₁ often grazes zero, so the plasmon can be many eV wide, and another zero could have counted. Its energy hasn't been tested against measurement."], "values": {"unscreened_plasma_energy_of_free_electrons_eV": 8.22, "least_unscreened_plasma_energy_over_polarisations_eV": 7.74, "polarisation_of_plasmon_and_onset": "none, as they are those of the mean ε", "lowest_plasmon_eV": 17.23, "interband_onset_eV": null, "reflectance_percent": {"450 nm": 56, "550 nm": 54, "633 nm": 53, "650 nm": 56}, "permittivity_at_633_nm": {"ε1": -4.3, "ε2": 10}, "dip_in_reflectance": {"wavelength_nm": 600, "reflectance_percent": 52}, "interband_ε2": {"0.5 eV": 46, "0.75 eV": 17, "1 eV": 7.4, "1.25 eV": 4.0, "1.5 eV": 3.2, "2 eV": 10, "3 eV": 12, "5 eV": 6.8}, "plasmonic_quality_−ε1/ε2_at_633_nm": 0.43, "colour_CIELAB": {"L*": 78, "a*": 0, "b*": -2, "C*": 2}, "sunlight_absorbed_by_an_opaque_piece_percent": 25, "daylight_through_a_10_nm_film_percent": 31, "width_of_hyperbolic_range_eV": 0.0, "absorption_of_a_small_sphere_in_water_um2_per_um3": {"400 to 700 nm": 20, "700 to 1350 nm": 2.5}, "mean_interband_ε2_from_800_to_2500_nm": 12}, "structure": {"cell": {"a": 13.208, "b": 3.75, "c": 5.125, "beta": 105.23}, "sites": [["Cu", "2a", 0, 0, 0], ["Cu", "4i", 0.2007, 0, 0.6086], ["Cu", "4i", 0.3987, 0, 0.1939], ["Cu", "4i", 0.4019, 0, 0.6952], ["Al", "2c", 0, 0, 0.5], ["Al", "4i", 0.1965, 0, 0.1135]], "relaxed_in": "r²SCAN", "starting_structure": "a calculated one from the Alexandria database"}, "ground_state": {"method": "r²SCAN", "program": "dft", "energy_above_hull_meV_per_atom": 25, "magnetic_order": "none"}, "notes_on_the_results": {"notes": ["The free electrons' plasma energy is 8.22 eV (8.5 nearly perpendicular to the ab plane, 8.4 along b and 7.7 at 3° from a). With the transitions between bands, the lowest plasmon lies at 17.23 eV, where the mean ε₁ rises through zero and ε₂, with the free electrons' part, is 0.79.", "Up to 8 eV, the mean ε₂ of the transitions between bands has a local peak of 14 at 2.5 eV. It is already over 1 at 0.3 eV, the lowest energy that is looked at, so no onset is given. A clear window, in which it stays under 1 just above the plasmon, is looked for only where the plasmon lies under 5 eV.", "At 633 nm, depending on the polarisation, the reflectance runs from 52 to 56%, a contrast of 5 points by the unrounded values.", "Between 0.5 and 5 eV, a small sphere of it in water absorbs with its most prominent peak at 1.88 eV, where its cross-section for each volume is 23 μm² per μm³ and ε is −5.2 + 7.7i for the polarisation that absorbs most. By 5 eV that cross-section has risen further, to 74. The sphere's plasmon needs ε₁ near −3.5 and a small ε₂.", "The remaining notes are on the crystal's structure and ground state.", "Another structure of this formula, one built by analogy with a form of Cu₇In₃, in space group P-1, lies 13 meV per atom below the crystal."]}, "run_times": {"this_property": ["r²SCAN single point with independent-particle optics (10 atoms, 540 k-points, 270-point k-mesh for the optics, 113 bands, k·p interpolation between the k-points): 41 s on 16 vCPUs (AMD EPYC)."]}}